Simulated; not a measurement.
{"formula": "LaAsP4", "space_group": "P2_1/m", "property": "electronic permittivity and Born charges", "method": {"name": "HSE06 perturbation theory, with the ions held, on the structure from r²SCAN", "program": "dft", "known_error": "In our tests of HSE06 on 19 crystals without moments, the electronic permittivity was typically 2% from the measured one, and at worst 35% too low."}, "notes": ["The structure's stability wasn't tested in HSE06."], "caution": "Some of these results are doubtful; see the notes after them.", "values": {"electronic_permittivity": null, "refractive_index": null, "principal_refractive_indices": null, "birefringence": null, "reflectance_below_the_gap": null, "electronic_polarisability_Å3_per_formula_unit": null, "electronic_permittivity_tensor": null, "born_charges_e": null}, "structure": {"cell": {"a": 5.132, "b": 9.862, "c": 5.597, "beta": 102.21}, "sites": [["La", "2e", 0.0085, 0.25, 0.1488], ["As", "2e", 0.7101, 0.25, 0.5921], ["P", "4f", 0.2975, 0.0265, 0.8989], ["P", "4f", 0.3803, 0.0841, 0.5507]], "relaxed_in": "r²SCAN", "starting_structure": "a calculated one, made by putting other elements into a structure from the Materials Project or the Crystallography Open Database and relaxing it with the learned potential PET-OMat"}, "ground_state": {"method": "r²SCAN", "program": "dft", "energy_above_hull_meV_per_atom": 4, "magnetic_order": "none"}, "notes_on_the_results": {"notes": ["Those differ slightly, which adds to the error of any difference between the runs, and can by itself fail a check.", "The numbers that follow are only as calculated, and are too unsure to count as results. The response to a field didn't converge with the k-points of our usual mesh, and no finer one was run.", "Electronic permittivity ε∞, with the ions held: 10.04 along b, and from 9.01 to 10.52 in the plane of a and c, with a mean of 9.85. Well below the gap and above the vibrations, the mean gives a refractive index of 3.139, and the birefringence is 0.242.", "Born charges in e, as means over directions: La +3.15 (principal values +2.76, +2.96 and +3.73), As −0.99 (principal values −1.38, −0.97 and −0.63), P1 −1.27 (principal values −1.67, −1.64 and −0.50), P2 +0.19 (principal values −0.91, +0.50 and +0.99).", "Where the gap without exact exchange is narrow or closed, as it is here, HSE06's electronic permittivity can be far off.", "The remaining notes are on the crystal's structure and ground state.", "In r²SCAN, a gap as narrow as this crystal's is often half the real one, or less."]}, "run_times": {"this_property": ["HSE06 single point (12 atoms, 32 k-points): 22 s on 16 vCPUs (AMD EPYC).", "HSE06 DFPT permittivity and Born charges with their ground state (12 atoms, 32 k-points): 14 min on 32 vCPUs (AMD EPYC).", "r²SCAN DFPT permittivity and Born charges with their ground state (12 atoms, 32 k-points): 59 s on 16 vCPUs (AMD EPYC).", "r²SCAN DFPT permittivity and Born charges with their ground state (12 atoms, 84 k-points, further k-points of its own for the field's response): 72 s on 16 vCPUs (AMD EPYC).", "Together these used 7.9 vCPU-hours."]}}